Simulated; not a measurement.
{"formula": "CsKNaH3", "space_group": "P2_1/m", "property": "refractive index and optical absorption", "method": {"name": "r²SCAN by independent particles, moved to HSE06's gap, without excitons, local fields, phonons or spin–orbit coupling", "program": "dft", "known_error": "In our tests on 54 crystals with direct gaps over 1.2 eV, it missed the refractive index measured below the gap by 3% on average, while Abbe numbers were about a quarter too high, and absorption near the edge was often only half the measured."}, "notes": ["The onsets share the error of HSE06's gap. In our tests on 150 semiconductors to which it gave 1 to 4 eV, HSE06 missed the measured gap by 0.3 eV on average, and was up to about 1 eV too narrow in ionic ones.", "Coordinates of k are in the reciprocal axes of the conventional cell.", "The remaining notes are on the crystal's structure and ground state.", "The gap in r²SCAN is typically 20 to 30% too narrow, by our tests."], "structure": {"cell": {"a": 6.867, "b": 4.118, "c": 9.638, "beta": 101.63}, "sites": [["Cs", "2e", 0.1569, 0.25, 0.1811], ["K", "2e", 0.7372, 0.25, 0.4431], ["Na", "2e", 0.3773, 0.25, 0.8573], ["H", "2e", 0.0691, 0.25, 0.6725], ["H", "2e", 0.5373, 0.25, 0.6694], ["H", "2e", 0.6885, 0.25, 0.0464]], "relaxed_in": "r²SCAN", "starting_structure": "a calculated one from the Alexandria database"}, "values": {"refractive_index_at_long_wavelengths": 1.67, "electronic_permittivity": 2.8, "refractive_index_at_589_nm": 1.72, "birefringence_at_long_wavelengths": 0.009, "birefringence_at_589_nm": 0.01, "abbe_number": 18, "onset_of_direct_absorption_at_1_per_μm_eV": 4.15, "onset_above_band_gap_eV": 0.34, "onset_of_direct_absorption_at_10_per_μm_eV": 4.51, "direct_absorption_at_589_nm_per_μm": 0, "efficiency_of_an_ideal_solar_cell_0.5_μm_thick_by_direct_absorption_percent": 0.0}, "ground_state": {"method": "r²SCAN", "program": "dft", "energy_above_hull_meV_per_atom": 21, "magnetic_order": "none"}, "notes_on_the_results": {"notes": ["Every transition is moved up by 0.53 eV, which makes the least direct gap 4.01 eV, as in HSE06. The band gap in HSE06 is 3.81 eV, and without phonons nothing is absorbed between the two.", "The transition across r²SCAN's least direct gap, at the zone-boundary point k = (0, 0, 0.5), is weak: its Kane energy 2|p|²/m is 0.24 eV, as a mean over polarisations. That is summed over the 2 transitions within about 0.03 eV of the lowest. The first transition at that point whose mean Kane energy is 1 eV or more lies 0.14 eV higher.", "Some polarisation reaches 1 per μm at 4.08 eV, and at 4.47 eV all of them do, a spread of 0.39 eV. The first polarisation lies at 36° from a and the last along b, 90° apart.", "Up to 11 eV, the mean ε₂, smoothed by 0.1 eV, has a peak of 3.9 at 6.0 eV."]}, "run_times": {"this_property": ["HSE06 single point with band energies (12 atoms, 30 k-points, bands at 7 k-points): 15 s on 16 vCPUs (Intel Xeon).", "r²SCAN single point with independent-particle optics (12 atoms, 60 k-points, 30-point k-mesh for the optics, 81 bands, k·p interpolation between the k-points): 67 s on 4 vCPUs (Intel Xeon).", "r²SCAN single point with independent-particle optics (12 atoms, 60 k-points, 1 k-point for the optics, 24 empty bands): 24 s on 4 vCPUs (Intel Xeon).", "Together these used 10 vCPU-minutes."]}}